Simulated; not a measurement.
{"formula": "KCuGa2Cl8", "space_group": "P-3", "property": "relaxed structure and formation energy", "method": {"name": "r²SCAN+rVV10", "program": "dft"}, "notes": ["A learned potential took the relaxation's first steps, and DFT finished it. No distortion of lower symmetry was looked for, except any that an order of spins or orbitals brings, so the crystal may be unstable against one.", "The hull is built from a list of measured and predicted phases of these elements, in the same method. Most of those were relaxed by a learned potential and then loosely by DFT, which in a few left the potential's cell as it was.", "In our tests the cohesive energies of 22 transition metals missed by 0.4 eV per atom on average, and a compound carries its elements' errors in proportion.", "A label such as Cl1 counts that element's sites, in the structure's order.", "The formation energy is relative to bcc K, fcc Cu, α-Ga and Cl₂ molecules.", "Our list of phases has no other structure of this formula, so none was compared.", "r²SCAN binds monovalent Cu in halides too weakly against divalent Cu and the metal, by 0.3 to 0.5 eV for each Cu atom in our tests against measurement. So it makes the real CuCl, CuBr and CuI unstable, and halides with less Cu too stable.", "r²SCAN+rVV10 puts Cu's and Ag's filled d levels too high, so such a compound's gap is typically 1 to 2 eV too narrow, and can close."], "structure": {"cell": {"a": 6.203, "c": 8.775}, "sites": [["K", "1a", 0, 0, 0], ["Cu", "1b", 0, 0, 0.5], ["Ga", "2d", "1/3", "2/3", 0.2556], ["Cl", "2d", "1/3", "2/3", 0.0066], ["Cl", "6g", 0.0015, 0.3238, 0.3296]], "relaxed_in": "r²SCAN+rVV10", "before_relaxation": {"source": "a calculated one from the Alexandria database", "space_group": "P-3", "cell": {"a": 6.463, "c": 9.134}, "sites": [["K", "1a", 0, 0, 0], ["Cu", "1b", 0, 0, 0.5], ["Ga", "2d", "1/3", "2/3", 0.2592], ["Cl", "2d", "1/3", "2/3", 0.0178], ["Cl", "6g", 0.0217, 0.3245, 0.3308]]}}, "values": {"formation_energy_eV_per_atom": -1.445, "energy_above_hull_meV_per_atom": 28, "cohesive_energy_eV_per_atom": 3.25, "band_gap_eV": 2.09, "gap_is_direct": true, "least_direct_gap_eV": 2.09, "density_g_per_cm3": 2.99, "volume_Å3_per_atom": 24.36, "magnetic_order": "none", "dimensions_of_bonding": 3, "is_polar": false, "nearest_neighbours_Å": {"Ga–Cl": 2.18, "Cu–Cl": 2.5, "K–Cl": 3.52}, "neighbours": {"K": "12 Cl (6 at 3.52 and 6 at 3.58 Å) [KCl₁₂ cuboctahedron]", "Cu": "6 Cl at 2.50 Å [CuCl₆ octahedron]", "Ga": "4 Cl (1 at 2.18 and 3 at 2.19 Å) [GaCl₄ tetrahedron]", "Cl1": "1 Ga at 2.18 Å and 3 K at 3.58 Å", "Cl2": "1 Ga at 2.19 Å, 1 Cu at 2.50 Å (Ga–Cl–Cu 126°) and 1 K at 3.52 Å"}, "lowest_mixture_of_other_formulas": [{"formula": "CuGaCl4", "space_group": "P-42c", "share_of_atoms": 0.5, "formation_energy_eV_per_atom": -1.156, "structure_is_from": "the Materials Project"}, {"formula": "KGaCl4", "space_group": "P2_1/c", "share_of_atoms": 0.5, "formation_energy_eV_per_atom": -1.789, "structure_is_from": "the Materials Project"}], "energy_above_that_mixture_meV_per_atom": 28}, "notes_on_the_results": {"notes": ["Through its 6 Cl, Cu shares corners with 6 Ga. Through its 4 Cl, Ga shares corners with 3 Cu. That count leaves out K.", "No moments survive from a start with parallel spins.", "The band gap is direct, at Γ. The valence bands are as high at M, to within 0.01 eV."], "on_the_method": {"known_error": "On compounds with a large volume per atom in our tests, it missed measured formation enthalpies by 0.06 eV per atom and volumes by 1.7% on average. Its competing phases and elements may have used any of our builds. Put on one zero, their energies agreed within 0.13 meV per atom in nine of ten, but about one magnetic run in fifty ended in another state."}}, "run_times": {"relaxation_and_ground_state": ["The learned potential PET-MAD, first guess at the structure, which DFT may not use (12 atoms): 14 s on 4 vCPUs (AMD EPYC).", "r²SCAN+rVV10 single point (12 atoms, 36 k-points, spin-polarised): 15 s on 4 vCPUs (Intel Xeon).", "r²SCAN+rVV10 relaxation, 2 runs (12 atoms): 7 s (36 k-points, 6 steps) and 9 s (144 k-points, 2 steps) on 16 vCPUs (Intel Xeon).", "r²SCAN+rVV10 single point with band energies (12 atoms, 36 k-points, bands at 38 k-points): 5 s on 16 vCPUs (Intel Xeon).", "r²SCAN+rVV10 single point with band energies (12 atoms, 36 k-points, bands at 10 k-points): 12 s on 4 vCPUs (Intel Xeon).", "Together these used 8.3 vCPU-minutes."]}}